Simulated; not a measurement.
{"formula": "Nb3AuSn", "space_group": "P2_1/m", "property": "Mössbauer parameters", "of": {"nucleus": "197Au"}, "method": {"name": "r²SCAN", "program": "dft", "known_error": "Those of linear gold(I) were 11 to 38% too small, and those of square-planar gold(III) up to 1.9 mm/s off, most of all where the measured one is near zero."}, "notes": ["Spin–orbit coupling is left out, which can move the gradients at and beside Au and Sn. In our tests it moved some heavy elements' by next to nothing, and Bi's in Bi₂Se₃ by over half.", "The line was fitted to shifts from −1.47 to +2.45 mm/s, so one outside that range may be further off."], "values": {"sites": {"Au": {"isomer_shift_mm_per_s": null, "quadrupole_splitting_mm_per_s": -1.48, "Vzz_1e21_V_per_m2": -13.9, "asymmetry": 0.17, "Vzz_axis": "at 74° to its shortest bond (to Au)"}}}, "structure": {"cell": {"a": 6.999, "b": 3.64, "c": 7.272, "beta": 92.92}, "sites": [["Nb", "2e", 0.03, 0.25, 0.1526], ["Nb", "2e", 0.2542, 0.25, 0.745], ["Nb", "2e", 0.4591, 0.25, 0.3492], ["Au", "2e", 0.8533, 0.25, 0.5469], ["Sn", "2e", 0.667, 0.25, 0.9412]], "relaxed_in": "r²SCAN", "starting_structure": "a calculated one from the Alexandria database"}, "ground_state": {"method": "r²SCAN", "program": "dft", "energy_above_hull_meV_per_atom": 95, "magnetic_order": "none"}, "notes_on_the_results": {"notes": ["The parameters are for atoms at rest. Velocities are for the γ ray of 77.3 keV. The splitting has the sign of eQVzz, for the ground level's tabulated quadrupole moment Q of +547 mb (Stone, IAEA, INDC(NDS)-0833, 2021).", "At Au the isomer shift comes out as +3.75 mm/s.", "By Löwdin's projections in the DFT code, Au's d orbitals hold 9.51 electrons, and dxy + dx²−y² − (dxz + dyz)/2 − dz² is +0.03, with z along the axis of Vzz. These counts move charge from anions to cations, so they compare only between sites with like neighbours, and to about 0.03 electron. A positive imbalance makes Vzz more positive, but uneven p orbitals, which aren't counted, often outweigh it.", "The isomer shift is against a source in Pt, from the density at the nucleus by a straight line that is fitted to the measured shifts of 12 sites. It misses those by nearly a fifth of their range, so the shift isn't given as a value."]}, "run_times": {"this_property": ["r²SCAN single point with electric field gradients (10 atoms, 2,112 k-points): 3.4 min on 16 vCPUs (Intel Xeon).", "r²SCAN single point with electric field gradients on a coarser k-mesh as a check (10 atoms, 1,080 k-points): 3.6 min on 4 vCPUs (Intel Xeon).", "r²SCAN single point (10 atoms, 500 k-points): 14 s on 16 vCPUs (AMD EPYC).", "Together these used 72 vCPU-minutes."]}}